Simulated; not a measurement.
{"formula": "BaSrNCl", "space_group": "R-3m", "property": "relaxed structure and formation energy", "method": {"name": "r²SCAN+rVV10", "program": "dft"}, "notes": ["A learned potential took the relaxation's first steps, and DFT finished it. No distortion of lower symmetry was looked for, except any that an order of spins or orbitals brings, so the crystal may be unstable against one.", "The hull is built from a list of measured and predicted phases of these elements, in the same method. Most of those were relaxed by a learned potential and then loosely by DFT, which in a few left the potential's cell as it was.", "A label such as Cl1 counts that element's sites, in the structure's order.", "Our list of phases has no other structure of this formula, so none was compared.", "The gap in r²SCAN+rVV10 is typically 20 to 30% too narrow, by our tests."], "values": {"formation_energy_eV_per_atom": -1.698, "energy_above_hull_meV_per_atom": 9, "cohesive_energy_eV_per_atom": 4.27, "band_gap_eV": 1.64, "gap_is_direct": true, "least_direct_gap_eV": 1.64, "density_g_per_cm3": 4.58, "volume_Å3_per_atom": 24.86, "magnetic_order": "none", "dimensions_of_bonding": 3, "is_polar": false, "nearest_neighbours_Å": {"Sr–N": 2.64, "Ba–N": 2.74, "Sr–Cl": 3.12, "Ba–Cl": 3.29}, "neighbours": {"Ba": "3 N at 2.74 Å and 3 Cl at 3.29 Å [BaN₃Cl₃ octahedron, angles 74 to 96°]", "Sr": "3 N at 2.64 Å and 3 Cl at 3.12 Å [SrN₃Cl₃ octahedron, angles 79 to 97°]", "N": "3 Sr at 2.64 Å and 3 Ba at 2.74 Å", "Cl1": "6 Sr at 3.12 Å", "Cl2": "6 Ba at 3.29 Å"}, "shortest_distances_of_other_pairs_Å": {"Ba–Sr": 3.63, "Ba–Ba": 3.96, "Sr–Sr": 3.96}, "lowest_mixture_of_other_formulas": [{"formula": "Ba2NCl", "space_group": "R-3m", "share_of_atoms": 0.5, "formation_energy_eV_per_atom": -1.664, "structure_is_from": "the Materials Project"}, {"formula": "Sr2NCl", "space_group": "R-3m", "share_of_atoms": 0.5, "formation_energy_eV_per_atom": -1.751, "structure_is_from": "the Materials Project"}], "energy_above_that_mixture_meV_per_atom": 9}, "structure": {"cell": {"a": 3.963, "c": 43.851}, "sites": [["Ba", "6c", 0, 0, 0.1126], ["Sr", "6c", 0, 0, 0.3817], ["N", "6c", 0, 0, 0.255], ["Cl", "3a", 0, 0, 0], ["Cl", "3b", 0, 0, 0.5]], "relaxed_in": "r²SCAN+rVV10", "before_relaxation": {"source": "a calculated one, made by putting other elements into a structure from the Materials Project or the Crystallography Open Database and relaxing it with the learned potential PET-OMat", "space_group": "R-3m", "cell": {"a": 4.025, "c": 44.528}, "sites": [["Ba", "6c", 0, 0, 0.1127], ["Sr", "6c", 0, 0, 0.3821], ["N", "6c", 0, 0, 0.2549], ["Cl", "3a", 0, 0, 0], ["Cl", "3b", 0, 0, 0.5]]}}, "notes_on_the_results": {"notes": ["Through its 3 N and 3 Cl, Ba shares edges with 9 Ba and 3 Sr, and corners with 3 Ba (Ba–Cl–Ba 180°) and 3 Sr. Through its 3 N and 3 Cl, Sr shares edges with 3 Ba and 9 Sr, and corners with 3 Ba and 3 Sr (Sr–Cl–Sr 180°).", "The formation energy is relative to bcc Ba, fcc Sr (ferromagnetic in r²SCAN+rVV10, unlike the real metal; the moments lower that metal by about 8 meV per Sr atom), N₂ molecules and Cl₂ molecules.", "No moments survive from a start with parallel spins.", "The band gap is direct, at the zone-boundary point k = (0, 0.5, 1). Here k is in the reciprocal axes of the conventional cell."], "on_the_method": {"known_error": "On compounds with a large volume per atom in our tests, it missed measured formation enthalpies by 0.06 eV per atom and volumes by 1.7% on average. Its competing phases and elements may have used any of our builds. Put on one zero, their energies agreed within 0.13 meV per atom in nine of ten, but about one magnetic run in fifty ended in another state."}}, "run_times": {"relaxation_and_ground_state": ["The learned potential PET-MAD, first guess at the structure, which DFT may not use (8 atoms): 13 s on 4 vCPUs (Intel Xeon).", "r²SCAN+rVV10 single point, 2 runs (8 atoms): 11 s (200 k-points) and 13 s (64 k-points, spin-polarised) on 4 vCPUs (Intel Xeon).", "r²SCAN+rVV10 relaxation (8 atoms, 64 k-points, 5 steps): 15 s on 4 vCPUs (Intel Xeon).", "r²SCAN+rVV10 single point with band energies, 3 runs (8 atoms, 64 k-points): from 10 s (bands at 19 k-points) to 14 s (bands at 51 k-points) on 4 vCPUs (Intel Xeon), summing to 36 s.", "Together these used 5.9 vCPU-minutes."]}}